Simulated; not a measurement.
{"material": "amorphous Si₆₈N₂₄O₈ at 2.502 g/cm³", "family": "covalent amorphous films", "design": {"base": "Si", "second": "N", "second_percent": 24, "third": "O", "third_percent": 8, "fourth": null, "fourth_percent": 0, "packing": 97}, "nominal_atomic_percent": {"N": 24.0, "O": 8.0, "Si": 68.0}, "method": "One cell of this glass, which learned potentials quenched from the melt and DFT then relaxed. One cell's values scatter about the glass's. Springs hindered gas molecules from forming while it was hot, and where there is Si they also hinder any O from bonding to C or H. The density is an input. So fast a quench leaves far more dangling bonds than a real film has, and the composition may really crystallise or unmix. VASP then calculated the cells in r²SCAN+rVV10 at one k-point, without spin. A cell counts as relaxed if no force is over 0.15 eV/Å. A learned potential proposes how the ions follow a strain or a field, and directions in which it slides are pinned. That can leave one cell's modulus a fifth too high. The moduli are Voigt's averages, an upper bound. Neighbours are counted within 0.4 Å of the sum of their covalent radii but not across four-membered rings, and their means are over the atoms other than hydrogen. The mean bond length averages each kind of bond's median, and leaves out bonds to hydrogen. The formation energy is from the elements' crystals and molecules, whose runs had their own cutoff and k-meshes, with no correction. The electrons' responses are plain r²SCAN's. The spectrum is of independent electrons on a finer mesh, with the empty bands raised by HSE06's shift. The index is at 633 nm, from ε∞ in a finite field, with that spectrum's dispersion. A defect's absorption can pull a cell's index below √ε∞.", "check_against_measurements": {"summary": "Against measurements on deposited films, at their measured densities, this method's mean error, and its root-mean-square error in a change, were: Young's modulus 15% high and 31% (9 cases, and 4 with no value); index 31% high and 76% (10 cases, and 7 with no value); dielectric constant κ 4% low and 23% (13 cases, and 1 with no value). Over amorphous materials of all sorts, they were 1% high and 2% for 50 bond lengths, and 1% high and 13% for 53 coordination numbers. The index did no better than predicting no change. No formation energy or thermal conductivity was compared.", "properties": {"Young's modulus": {"bar": "missed, with an error in a change of 31%, against a bar of 22% and 143% for predicting no change", "least_change_taken_as_resolved": "37%"}, "dielectric constant κ": {"bar": "missed, with an error in a change of 23%, against a bar of 15% and 40% for predicting no change", "least_change_taken_as_resolved": "27%"}, "mean bond length": {"bar": "missed, with an error in a change of 2.7% among films, against a bar of 2% and 22% for predicting no change", "least_change_taken_as_resolved": "4%"}, "mean coordination number": {"bar": "missed, with an error in a change of 13% (15% among films), against a bar of 10% and 69% for predicting no change", "least_change_taken_as_resolved": "17%"}}, "failed": {"refractive index": "an error in a change of 76%, against a bar of 3.5% and 18% for predicting no change"}}, "atoms_in_the_cell": {"N": 24, "O": 8, "Si": 68}, "density_g_per_cm3": 2.502, "youngs_modulus_gpa": 160.937, "mean_coordination": 3.6, "mean_bond_length_angstrom": 2.045, "formation_energy_ev_per_atom": -0.615, "pressure_gpa": -0.704, "static_dielectric_constant": 12.472, "refractive_index": 3.498, "bulk_modulus_gpa": 97.591, "shear_modulus_gpa": 65.68, "electronic_dielectric_constant": 9.465, "hse06_gap_between_levels_at_gamma_ev": 1.156, "failures": [], "structure_from_the_learned_potential": {"cubic_cell_side_angstrom": 11.636, "positions_angstrom": {"N": [[5.726, 6.454, 9.282], [3.463, 9.037, 6.214], [8.456, 4.19, 7.871], [4.116, 7.558, 3.94], [2.18, 7.071, 1.756], [3.52, 6.175, 6.345], [1.025, 10.406, 6.18], [1.801, 0.186, 3.89], [5.9, 7.685, 6.373], [10.652, 5.931, 7.627], [11.271, 2.939, 8.208], [3.62, 3.262, 6.288], [0.844, 7.303, 9.142], [5.897, 4.98, 7.257], [1.719, 8.893, 3.975], [10.524, 8.81, 7.372], [1.169, 4.563, 6.524], [11.113, 0.119, 7.847], [1.755, 6.017, 4.227], [1.273, 1.652, 6.319], [3.591, 0.242, 6.083], [1.081, 7.522, 6.386], [8.104, 7.059, 7.892], [1.728, 3.168, 4.115]], "O": [[6.724, 11.32, 3.649], [9.128, 0.814, 3.909], [7.729, 0.824, 6.133], [8.669, 10.387, 2.262], [9.465, 11.607, 0.137], [10.21, 1.832, 5.98], [8.06, 1.347, 1.764], [9.846, 10.806, 5.759]], "Si": [[7.394, 8.178, 5.407], [2.429, 7.398, 3.417], [1.936, 3.169, 5.821], [4.895, 10.934, 8.926], [8.411, 10.482, 8.969], [2.421, 4.417, 11.003], [3.766, 9.153, 10.507], [5.024, 8.605, 2.8], [4.227, 0.236, 0.635], [0.887, 5.64, 9.814], [11.555, 2.177, 1.653], [9.129, 5.639, 10.829], [8.229, 6.644, 1.126], [1.382, 4.639, 3.237], [0.126, 4.56, 7.923], [2.327, 0.647, 10.784], [1.911, 0.193, 5.641], [4.529, 10.423, 6.383], [4.921, 5.282, 1.888], [0.289, 9.967, 1.26], [1.549, 8.459, 10.238], [3.777, 1.349, 9.082], [6.4, 6.73, 7.712], [11.557, 7.446, 7.669], [10.504, 11.616, 9.49], [1.831, 6.047, 5.928], [1.846, 1.757, 3.061], [6.17, 11.396, 10.983], [4.3, 7.605, 5.702], [9.266, 8.261, 11.364], [0.903, 7.745, 0.748], [4.107, 1.912, 2.224], [5.591, 7.702, 10.545], [11.054, 10.389, 6.814], [5.99, 7.156, 1.165], [7.413, 4.19, 6.486], [9.219, 0.655, 5.509], [4.335, 3.329, 10.27], [1.819, 10.318, 2.936], [6.962, 0.727, 9.028], [5.737, 4.682, 9.114], [8.723, 8.669, 7.338], [1.788, 8.958, 5.716], [1.04, 2.521, 11.277], [4.499, 4.765, 6.102], [9.113, 5.729, 8.404], [4.277, 1.71, 6.833], [11.002, 4.43, 2.078], [5.601, 4.799, 4.05], [11.382, 1.643, 7.116], [5.356, 3.315, 0.769], [5.813, 2.471, 3.819], [9.037, 3.257, 10.91], [6.112, 9.945, 4.415], [3.617, 9.799, 1.34], [11.224, 5.85, 0.16], [10.868, 2.352, 9.821], [7.296, 9.327, 10.682], [9.666, 10.151, 0.963], [8.733, 4.867, 2.645], [9.477, 1.501, 0.712], [7.728, 5.723, 4.629], [6.533, 1.994, 6.0], [8.098, 0.083, 2.924], [0.683, 10.599, 10.632], [7.593, 3.195, 9.12], [2.678, 5.374, 1.459], [7.276, 2.963, 2.104]]}}, "structure_relaxed_by_dft": {"cubic_cell_side_angstrom": 11.636, "positions_angstrom": {"N": [[5.77, 6.41, 9.306], [3.47, 9.011, 6.216], [8.468, 4.211, 7.871], [4.125, 7.548, 3.932], [2.15, 7.075, 1.76], [3.53, 6.164, 6.353], [1.058, 10.414, 6.192], [1.854, 0.184, 3.905], [5.918, 7.658, 6.377], [10.654, 5.93, 7.621], [11.26, 2.932, 8.209], [3.648, 3.256, 6.336], [0.81, 7.277, 9.176], [5.923, 4.969, 7.261], [1.722, 8.889, 3.991], [10.534, 8.816, 7.39], [1.181, 4.559, 6.547], [11.138, 0.117, 7.855], [1.763, 6.027, 4.247], [1.314, 1.645, 6.341], [3.655, 0.235, 6.115], [1.091, 7.521, 6.413], [8.124, 7.08, 7.905], [1.776, 3.172, 4.14]], "O": [[6.702, 11.33, 3.692], [9.164, 0.727, 3.864], [7.763, 0.872, 6.071], [8.531, 10.381, 2.186], [9.431, 11.634, 0.131], [10.265, 1.81, 5.939], [8.053, 1.37, 1.766], [9.871, 10.801, 5.772]], "Si": [[7.386, 8.189, 5.411], [2.433, 7.404, 3.419], [1.975, 3.164, 5.857], [4.65, 10.691, 9.047], [8.32, 10.582, 8.879], [2.43, 4.418, 11.006], [3.671, 9.002, 10.554], [5.033, 8.624, 2.811], [4.26, 0.221, 0.597], [0.865, 5.625, 9.851], [11.582, 2.187, 1.653], [9.15, 5.612, 10.827], [8.271, 6.658, 1.08], [1.396, 4.645, 3.27], [0.127, 4.561, 7.935], [2.307, 0.659, 10.791], [1.972, 0.194, 5.659], [4.53, 10.39, 6.485], [4.928, 5.315, 1.895], [0.179, 9.977, 1.352], [1.462, 8.44, 10.299], [3.805, 1.259, 9.082], [6.424, 6.715, 7.727], [11.56, 7.442, 7.685], [10.478, 11.613, 9.487], [1.839, 6.045, 5.949], [1.874, 1.757, 3.08], [6.113, 11.4, 10.784], [4.315, 7.588, 5.696], [9.234, 8.309, 11.273], [0.823, 7.745, 0.79], [4.133, 1.922, 2.179], [5.588, 7.666, 10.555], [11.084, 10.388, 6.825], [6.04, 7.177, 1.186], [7.456, 4.212, 6.458], [9.257, 0.646, 5.471], [4.327, 3.295, 10.258], [1.816, 10.308, 2.937], [6.775, 0.806, 8.773], [5.761, 4.634, 9.114], [8.733, 8.695, 7.355], [1.798, 8.954, 5.729], [1.037, 2.532, 11.27], [4.514, 4.759, 6.116], [9.124, 5.742, 8.418], [4.382, 1.703, 6.868], [11.018, 4.43, 2.118], [5.597, 4.816, 4.055], [11.41, 1.636, 7.111], [5.361, 3.367, 0.732], [5.844, 2.496, 3.756], [9.02, 3.262, 10.914], [6.086, 9.966, 4.458], [3.617, 9.795, 1.335], [11.207, 5.827, 0.202], [10.86, 2.343, 9.834], [7.27, 9.343, 10.581], [9.585, 10.147, 0.929], [8.763, 4.908, 2.635], [9.489, 1.516, 0.732], [7.726, 5.738, 4.609], [6.578, 2.045, 5.912], [8.049, 0.083, 2.909], [0.635, 10.606, 10.715], [7.618, 3.155, 9.091], [2.681, 5.384, 1.472], [7.289, 3.026, 2.031]]}}, "run_times": ["melt and quenches on learned NEPs in LAMMPS, and an anneal on PET-MAD-S 1.6, 6 runs (100 atoms): 3,524 to 4,497 s each on 4 vCPUs (AMD EPYC).", "r²SCAN+rVV10 relaxation in VASP, 6 runs (100 atoms): 404 to 1,437 s each on 16 vCPUs (AMD EPYC).", "r²SCAN response to a field in VASP, 4 runs (100 atoms): 1,629 to 5,036 s each on 16 vCPUs (AMD EPYC).", "r²SCAN response to a field in VASP (again, by damped steps, as the Born charges had missed their sum rule) (100 atoms): 1,912 s on 16 vCPUs (Intel Xeon).", "r²SCAN+rVV10 force constants in VASP, 4 runs (100 atoms): 609 to 1,153 s each on 16 vCPUs (AMD EPYC, Intel Xeon).", "r²SCAN+rVV10 elastic constants in VASP, 6 runs (100 atoms): 736 to 1,307 s each on 16 vCPUs (AMD EPYC, Intel Xeon).", "HSE06 levels in VASP, 4 runs (100 atoms): 98 to 134 s each on 16 vCPUs (AMD EPYC, Intel Xeon).", "r²SCAN optical spectrum in VASP, 4 runs (100 atoms): 384 to 528 s each on 16 vCPUs (AMD EPYC, Intel Xeon)."]}